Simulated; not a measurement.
{"formula": "Mn3GeC", "space_group": "I4/mcm", "property": "surface energy and work function", "of": {"face": "(1 0 1)", "termination": "half a plane of C, with Mn at 0.77 Å beneath it as cut"}, "method": {"name": "r²SCAN on a slab", "program": "dft", "known_error": "In our r²SCAN tests on four faces of Fe and Ni, work functions were 0.25 to 1.0 eV too low, and Fe's mean surface energy matched measurement; other magnets' are untested."}, "notes": ["The surface stress is rough: in our test on one face of a metal, it went from 0.8 to 1.9 N/m with the mesh and the thickness.", "The moments are sizes, for each element's outermost atoms, however deep those lie. Each is within a sphere whose radius is about 0.4 of its atom's shortest bond, so a change in that bond at the face changes the value by that alone.", "The cut leaves half of one plane on each side, and a face that ends in a whole plane can have very different values.", "The slab is bare and stoichiometric. A learned potential (PET-OMat) chose its cut and starting positions, from which r²SCAN relaxed it. A reconstruction may have been missed, and no other thickness was tried.", "The remaining notes are on the crystal's structure and ground state.", "A real form can lie above another if it is made at high pressure or temperature. DFT can also misrank two forms, as r²SCAN puts rutile above anatase, and hcp Co above bcc.", "r²SCAN can give a metal moments that are too large, or that the real one lacks, and can choose the wrong order."], "caution": "Some of these results are doubtful; see the notes after them.", "structure": {"cell": {"a": 5.28, "c": 8.343}, "sites": [["Mn", "4a", 0, 0, 0.25], ["Mn", "8h", 0.1727, 0.6727, 0], ["Ge", "4b", 0, 0.5, 0.25], ["C", "4c", 0, 0, 0]], "relaxed_in": "r²SCAN", "starting_structure": "a measured one from the Crystallography Open Database", "slab": {"atoms": 60, "thickness_A": 13.4, "surface_cell": {"a": 5.28, "b": 9.87, "gamma": 90.0}}}, "values": {"surface_energy_J_per_m2": 1.78, "work_function_eV": 4.53, "tensile_surface_stress_averaged_over_directions_N_per_m": 0.3, "outer_atoms_move_out_from_slab_middle_A": {"C": -0.26}, "moment_within_spheres_of_topmost_atoms_μB": {"Mn": 3.29}, "their_moment_within_spheres_in_the_crystal_μB": {"Mn": 2.0}}, "ground_state": {"method": "r²SCAN", "program": "dft", "energy_above_hull_meV_per_atom": 37, "magnetic_order": "ferrimagnetic"}, "notes_on_the_results": {"notes": ["The slab was started in the crystal's magnetic order, and no other was tried at the face. Some Mn atoms near a face lost over 1.5 μB. That may be real, but the run may also have settled in a higher state, which would make its values false.", "The cut breaks 26.9 Mn–Mn (2.58 to 2.86 Å), 15.3 Mn–Ge (2.45 to 2.64 Å) and 11.5 Mn–C (1.95 to 2.09 Å) bonds per nm², for the two new faces together.", "Another cut of this face gives 1.84 J/m², as the mean of its two sides.", "The remaining notes are on the crystal's structure and ground state.", "The crystal lies 37 meV per atom above another structure of this formula, one built by analogy with a form of V₃GeC, in space group Cmcm."]}, "run_times": {"this_property": ["The learned potential PET-OMat, first guess at the structure, which DFT may not use (10 atoms): 8 s on 4 vCPUs (AMD EPYC).", "The learned potential PET-OMat, screening and relaxations of candidate slabs, 3 runs (at most 96 atoms): from 41 s (1 face) to 3.0 min (12 faces) on 16 vCPUs (AMD EPYC), summing to 4.8 min.", "r²SCAN relaxation in a fixed cell, 4 runs (spin-polarised, cell with vacuum): from 67 s (30 atoms, 49 k-points, 8 steps) to 5.6 min (60 atoms, 28 k-points, 7 steps) on 16 vCPUs (AMD EPYC), summing to 11 min.", "r²SCAN single point, 8 runs (spin-polarised): from 40 s (10 atoms, 1,800 k-points) to 3.6 min (60 atoms, 66 k-points, cell with vacuum) on 16 vCPUs (AMD EPYC), summing to 13 min.", "Together these used 7.8 vCPU-hours.", "These runs were for 4 cuts of its faces together."]}}